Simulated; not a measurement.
{"formula": "Cu2ZnSiTe4", "space_group": "I-42m", "property": "core-level shift in X-ray photoemission", "of": {"line": "Cu 2p", "reference": "copper, in space group 225"}, "method": {"name": "r²SCAN without spin–orbit coupling, with a core electron taken out of one atom in a supercell of 64 atoms, and the valence electrons relaxed (ΔSCF). Our own script subtracts the reference crystal's result", "program": "VASP 6.6.1, with our DFT code and pydefect 0.10.1 for a charged supercell's images", "known_error": "In our tests on 31 lines of mostly covalent crystals with a gap and no oxygen or halogen, it missed the measured shifts by 0.3 eV on average, usually too high, and by about 0.9 in diamond, AlN and ZnS, while in ionic oxides most shifts were about 1 eV too high."}, "notes": ["The hole leaves the supercell charged. The screening part includes a correction of +0.16 eV for its periodic images, with the electrons' permittivity of 10.8 to 11.7 that our DFT code gives in r²SCAN.", "Counted from the valence band's top, as the known error's measurements of such crystals are too, a shift tells as much of that top as of the atom's charge. Counted from the Fermi level, as most spectra are, the line would lie higher by up to that top's real distance from the conduction band. The top is r²SCAN's, whose error differs between kinds of state, so a small shift between two crystals with unlike tops may be the functional's.", "If the valence band's top is mainly of the p states of Te, spin–orbit coupling would raise it, and the shift with it, by tenths of an eV.", "A positive shift is a higher binding energy than the reference's. The initial-state part is from the level's depth in the ground state, and the screening part is positive where the hole is screened less well than in the reference. Satellites, vibrations and surfaces are left out.", "The level's depth is from the crystal's own cell, and the screening part from two runs of the supercell with the same settings, with the hole and without. There the hole's atom is a species of its own, and the others may have softer PAW files.", "The reference was calculated at its measured structure.", "The remaining notes are on the crystal's structure and ground state.", "r²SCAN+rVV10 puts Cu's and Ag's filled d levels too high, so such a compound's gap is typically 0.6 to 1.1 eV too narrow, and can close.", "With spin–orbit coupling a gap in r²SCAN+rVV10 is usually too narrow, so it needn't be nearer the real one than the gap without."], "structure": {"cell": {"a": 5.947, "c": 11.842}, "sites": [["Cu", "4d", 0, 0.5, 0.25], ["Zn", "2a", 0, 0, 0], ["Si", "2b", 0, 0, 0.5], ["Te", "8i", 0.2422, 0.2422, 0.3703]], "relaxed_in": "r²SCAN+rVV10", "starting_structure": "a calculated one from the Materials Project"}, "values": {"binding_energy_from_the_valence_band_top_eV": 932.85, "binding_energy_shift_eV": 0.15, "initial_state_part_eV": -0.72, "screening_part_eV": 0.87, "counted_from": "the valence band's top", "reference_counted_from": "the Fermi level"}, "ground_state": {"method": "r²SCAN+rVV10", "program": "our DFT code", "energy_above_hull_meV_per_atom": 11, "magnetic_order": "none"}, "run_times": {"this_property": ["Our DFT code, r²SCAN DFPT permittivity and Born charges with their ground state (8 atoms, 147 k-points, 147-point k-mesh for the density and further k-points of its own for the field's response): 35 s on 16 vCPUs (AMD EPYC).", "pydefect, image-charge correction: 2 s on 4 vCPUs (AMD EPYC).", "Its runs, timed or not, include those on its reference."]}}